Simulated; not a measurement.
{"formula": "TiF4", "space_group": "C2/c", "property": "band gap under pressure", "method": {"name": "r²SCAN+rVV10, from cells of slightly less and more volume with the shape and atoms relaxed, at 0 K", "program": "dft", "known_error": "In our tests of r²SCAN on nine mostly stiff crystals without moments, the gap's dE/d ln V was on average 1.0 eV from the measured one and its dE/dP 7 meV per GPa, though a soft crystal's error per GPa can be many times that."}, "notes": ["Its molecules, chains or layers are only weakly bound to one another, so the modulus, and any slope per GPa, is rough.", "The remaining notes are on the crystal's structure and ground state.", "The gap of a halide in r²SCAN+rVV10 is typically 25 to 35% too narrow, by our tests."], "caution": "Some of these results are doubtful; see the notes after them.", "structure": {"cell": {"a": 5.564, "b": 11.514, "c": 4.853, "beta": 124.2}, "sites": [["Ti", "4e", 0, 0.0907, 0.25], ["F", "8f", 0.2163, 0.0499, 0.7059], ["F", "8f", 0.252, 0.1843, 0.265]], "relaxed_in": "r²SCAN+rVV10", "starting_structure": "a calculated one from the Alexandria database"}, "values": {"gap_slope_with_pressure_meV_per_GPa": -46.0, "gap_slope_with_log_volume_eV": 0.85, "least_direct_gap_slope_with_log_volume_eV": 0.73, "hydrostatic_bulk_modulus_GPa": 18.6}, "ground_state": {"method": "r²SCAN+rVV10", "program": "dft", "energy_above_hull_meV_per_atom": 30, "band_gap_eV": 5.6, "magnetic_order": "none"}, "notes_on_the_results": {"notes": ["With 2% less and more volume (steps of 0.02 in ln V), and the shape and atoms relaxed, the pressure changes by +0.40 and −0.34 GPa, which is a bulk modulus of 18.6 GPa. Each 1% of volume changes a by 0.33%, b by 0.43% and c by 0.13%, and the angles too.", "The r²SCAN+rVV10 gap changes by −18 meV when squeezed and by +16 meV when stretched, so dE/d ln V is 0.85 eV and dE/dP is −46.0 meV per GPa.", "The least direct gap changes by −15 meV when squeezed and by +14 meV when stretched, so its dE/d ln V is 0.73 eV and its dE/dP is −39.5 meV per GPa.", "A slope of under 1 eV in the volume is within the method's error, so even its sign is unsure.", "The remaining notes are on the crystal's structure and ground state.", "The crystal lies 30 meV per atom above another structure of this formula, one from our own calculations in space group P-42_1m.", "Another structure of this formula, one from the Materials Project in space group Pnma, lies 21 meV per atom below the crystal."]}, "run_times": {"this_property": ["r²SCAN+rVV10 relaxation in a fixed cell, 7 runs (10 atoms, 320 k-points): from 7 s (2 steps) to 12 s (5 steps) on 16 vCPUs, summing to 65 s.", "r²SCAN+rVV10 single point with band energies, 3 runs (10 atoms, 75 k-points, bands at 66 k-points): 10 to 16 s each on 4 vCPUs (Intel Xeon), summing to 37 s.", "Together these used 20 vCPU-minutes."]}}